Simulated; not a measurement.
{"formula": "GeAsSe", "space_group": "Pnna", "property": "Raman spectrum", "method": {"name": "harmonic modes at Γ, from force constants by displacements in r²SCAN+rVV10, and Born charges and Raman tensors by perturbation theory in r²SCAN, with Placzek's formula for a powder's areas at 532 nm and 300 K, off resonance", "program": "The DFT code, with our own scripts for the modes, their symmetries and their areas", "known_error": "In our tests on 40 insulators, half of 110 measured Raman lines were met within 1.4%, and nine in ten within 7%; the line of largest area was the one that is measured strongest in 8 of 10 crystals (whose spectra we took from memory), and no efficiency was set against a measured one."}, "notes": ["Strongest means of largest area. Widths aren't calculated, and a narrow line may stand taller.", "Only a few kinds of bond are examined in naming a mode's motion, so it may also stretch others.", "The remaining notes are on the crystal's structure and ground state.", "The gap in r²SCAN+rVV10 is typically 20 to 30% too narrow, by our tests."], "caution": "Some of these results are doubtful; see the notes after them.", "structure": {"cell": {"a": 5.085, "b": 10.188, "c": 11.907}, "sites": [["Ge", "4c", 0.25, 0, 0.2343], ["Ge", "4d", 0.7052, 0.25, 0.25], ["As", "8e", 0.0785, 0.5855, 0.8688], ["Se", "8e", 0.0716, 0.6566, 0.39]], "relaxed_in": "r²SCAN+rVV10", "starting_structure": "a measured one from the Crystallography Open Database"}, "values": {"lines_allowed_by_symmetry": 36, "strongest_line_cm-1": 193, "strongest_line_percent_of_area": 54, "strongest_line_efficiency_1e-9_per_cm_per_sr": 14000, "total_efficiency_1e-9_per_cm_per_sr": 26000, "lines": [{"frequency_cm-1": 26, "symmetry": "B2g", "area_percent_of_strongest": null, "kinetic_energy_and_motion": "Se 46%, Ge 32%, As 22%"}, {"frequency_cm-1": 33, "symmetry": "B3g", "area_percent_of_strongest": null, "kinetic_energy_and_motion": "As 35%, Ge 35%, Se 30%"}, {"frequency_cm-1": 43, "symmetry": "B2g", "area_percent_of_strongest": null, "kinetic_energy_and_motion": "As 42%, Se 38%, Ge 20%"}, {"frequency_cm-1": 43, "symmetry": "B1g", "area_percent_of_strongest": null, "kinetic_energy_and_motion": "As 34%, Se 33%, Ge 33%"}, {"frequency_cm-1": 52, "symmetry": "Ag", "area_percent_of_strongest": 9, "kinetic_energy_and_motion": "Se 34%, As 34%, Ge 32%"}, {"frequency_cm-1": 62, "symmetry": "B1g", "area_percent_of_strongest": 8, "kinetic_energy_and_motion": "Se 97%"}, {"frequency_cm-1": 75, "symmetry": "B2g", "area_percent_of_strongest": 5, "kinetic_energy_and_motion": "Se 62%, Ge 26%"}, {"frequency_cm-1": 78, "symmetry": "Ag", "area_percent_of_strongest": 2, "kinetic_energy_and_motion": "Se 82%"}, {"frequency_cm-1": 85, "symmetry": "B3g", "area_percent_of_strongest": 3, "kinetic_energy_and_motion": "Se 77%, Ge 17%"}, {"frequency_cm-1": 87, "symmetry": "B1g", "area_percent_of_strongest": "<1", "kinetic_energy_and_motion": "Ge 48%, Se 36%, As 16%"}, {"frequency_cm-1": 89, "symmetry": "B2g", "area_percent_of_strongest": 7, "kinetic_energy_and_motion": "As 53%, Ge 26%, Se 21%"}, {"frequency_cm-1": 104, "symmetry": "B3g", "area_percent_of_strongest": 9, "kinetic_energy_and_motion": "As 72%, Ge 17%"}, {"frequency_cm-1": 111, "symmetry": "B3g", "area_percent_of_strongest": "<1", "kinetic_energy_and_motion": "Se 42%, Ge 32%, As 26%"}, {"frequency_cm-1": 117, "symmetry": "Ag", "area_percent_of_strongest": 7, "kinetic_energy_and_motion": "Se 45%, Ge 36%, As 19%"}, {"frequency_cm-1": 128, "symmetry": "B2g", "area_percent_of_strongest": 1, "kinetic_energy_and_motion": "Se 45%, Ge 36%, As 19%"}, {"frequency_cm-1": 137, "symmetry": "B1g", "area_percent_of_strongest": "<1", "kinetic_energy_and_motion": "Ge 40%, As 39%, Se 21%"}, {"frequency_cm-1": 148, "symmetry": "B3g", "area_percent_of_strongest": "<1", "kinetic_energy_and_motion": "As 43%, Se 33%, Ge 24%"}, {"frequency_cm-1": 149, "symmetry": "B2g", "area_percent_of_strongest": 3, "kinetic_energy_and_motion": "As 69%, Ge 25%"}, {"frequency_cm-1": 184, "symmetry": "B3g", "area_percent_of_strongest": 6, "kinetic_energy_and_motion": "As 61%, Se 37%"}, {"frequency_cm-1": 186, "symmetry": "B1g", "area_percent_of_strongest": "<1", "kinetic_energy_and_motion": "As 56%, Se 42%"}, {"frequency_cm-1": 193, "symmetry": "Ag", "area_percent_of_strongest": 100, "kinetic_energy_and_motion": "As 61%, Se 34%"}, {"frequency_cm-1": 210, "symmetry": "Ag", "area_percent_of_strongest": 1, "kinetic_energy_and_motion": "As 52%, Se 47%"}, {"frequency_cm-1": 227, "symmetry": "B1g", "area_percent_of_strongest": 1, "kinetic_energy_and_motion": "As 96%"}, {"frequency_cm-1": 229, "symmetry": "Ag", "area_percent_of_strongest": 2, "kinetic_energy_and_motion": "As 96%"}, {"frequency_cm-1": 234, "symmetry": "B2g", "area_percent_of_strongest": "<1", "kinetic_energy_and_motion": "Ge 54%, As 45%; stretches Ge–As"}, {"frequency_cm-1": 239, "symmetry": "B3g", "area_percent_of_strongest": "<1", "kinetic_energy_and_motion": "Ge 53%, As 47%; stretches Ge–As"}, {"frequency_cm-1": 249, "symmetry": "B2g", "area_percent_of_strongest": 3, "kinetic_energy_and_motion": "Ge 55%, Se 36%; stretches Ge–Se"}, {"frequency_cm-1": 253, "symmetry": "B3g", "area_percent_of_strongest": 1, "kinetic_energy_and_motion": "Ge 55%, Se 36%; stretches Ge–Se"}, {"frequency_cm-1": 260, "symmetry": "B1g", "area_percent_of_strongest": 3, "kinetic_energy_and_motion": "Ge 59%, Se 31%; stretches Ge–Se"}, {"frequency_cm-1": 267, "symmetry": "Ag", "area_percent_of_strongest": 3, "kinetic_energy_and_motion": "Ge 51%, Se 27%, As 23%; stretches Ge–Se and Ge–As"}, {"frequency_cm-1": 269, "symmetry": "B2g", "area_percent_of_strongest": "<1", "kinetic_energy_and_motion": "Ge 62%, As 25%; stretches Ge–As"}, {"frequency_cm-1": 280, "symmetry": "B1g", "area_percent_of_strongest": "<1", "kinetic_energy_and_motion": "Ge 51%, As 37%; stretches Ge–As"}, {"frequency_cm-1": 283, "symmetry": "Ag", "area_percent_of_strongest": 8, "kinetic_energy_and_motion": "Ge 62%, Se 27%; stretches Ge–Se and Ge–As"}, {"frequency_cm-1": 284, "symmetry": "B3g", "area_percent_of_strongest": "<1", "kinetic_energy_and_motion": "Ge 63%, Se 36%; stretches Ge–Se"}, {"frequency_cm-1": 291, "symmetry": "B2g", "area_percent_of_strongest": "<1", "kinetic_energy_and_motion": "Ge 64%, Se 33%; stretches Ge–Se"}, {"frequency_cm-1": 323, "symmetry": "B1g", "area_percent_of_strongest": "<1", "kinetic_energy_and_motion": "Ge 65%, Se 24%; stretches Ge–Se and Ge–As"}], "optical_modes_by_where_symmetry_allows_them": {"Raman": "8Ag + 9B1g + 10B2g + 9B3g", "infrared": "8B1u + 9B2u + 8B3u", "neither Raman nor infrared": "8Au"}, "mean_electronic_permittivity": 8.71}, "ground_state": {"method": "r²SCAN+rVV10", "program": "dft", "energy_above_hull_meV_per_atom": 0, "magnetic_order": "none"}, "notes_on_the_results": {"notes": ["Its lines under 50 cm⁻¹ aren't counted among the strongest, in the shares or in the efficiencies. They lie close to the laser's own line, and their areas go nearly as the inverse square of an unsure frequency. As calculated, and in percent of the strongest line above 50 cm⁻¹, those areas are under 1 at 26, under 1 at 33, 2 at 43 and 2 at 43 cm⁻¹.", "In the vibration at 193 cm⁻¹, with the largest move of an atom taken as 0.1 Å, the first-order changes of length include +0.03 Å for Ge–Se (2.36 to 2.38 Å long), +0.07 Å for Ge–As (2.45 to 2.47 Å long) and +0.05 Å for As–As (2.46 Å long).", "With a least direct gap of only 1.89 eV in r²SCAN+rVV10, the Raman strengths are rough, and in our test a gap of 1.2 eV gave ZnO the wrong strongest line. They grow fast as a gap narrows, so any error in the gap shows in them, and a laser of 2.33 eV that is near the real gap, or above it, gives other strengths, by resonance.", "A separate calculation of its harmonic spectrum, by frozen waves, found no imaginary mode at its own wavevectors."]}, "run_times": {"this_property": ["r²SCAN+rVV10 finite-difference Γ-point phonons with their ground state (24 atoms, 36 k-points): 4.9 min on 16 vCPUs (AMD EPYC).", "r²SCAN DFPT permittivity and Born charges with their ground state (24 atoms, 36 k-points, further k-points of its own for the field's response): 82 s on 16 vCPUs (AMD EPYC).", "r²SCAN DFPT Raman tensors and χ⁽²⁾ with their ground state (24 atoms, 30 k-points, 84-point k-mesh for the density and further k-points of its own for the field's response): 10 min on 16 vCPUs (AMD EPYC).", "Together these used 4.4 vCPU-hours."]}}